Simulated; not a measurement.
{"material": "amorphous SiO₂/largely crystalline HfO₂ with an oxide layer of Ge", "family": "dipole layers between amorphous silica and largely crystalline hafnia", "design": {"dopant": "Ge", "codopant": null, "share": 50}, "added_cations_1e14_per_cm2": {"Ge": 7.26}, "method": "Learned potentials made this structure. NEP89 quenched the two films, and PET-MAD relaxed them, and then, with every mass set to 25 u, melted the middle of the stack at 5000 K, held it at 3200 K for 4.5 ps, cooled it to 1400 K in 9 ps and then to 100 K, and relaxed it. r²SCAN in our DFT code at 500 eV (PAW, Γ point, dipole correction) then relaxed it for up to 12 steps, towards 0.12 eV/Å. Atoms tagged 0 stayed where the potentials put them, and those tagged 2 moved as one body. The undoped stacks' and crystalline oxides' values were calculated beforehand in our DFT code, with the same PAW files. A threshold shift is the vacuum step of a blank, which is the same stack with a layer of HfO₂, less this stack's.", "check_against_measurements": {"summary": "This method missed its check against measured shifts twice. At first, against the stack with no layer, only three of La, Al, Y, Mg and Sc had the right sign, where four were asked. The blank was brought in after that, and Ti, Ta, Sr and three lanthanides were tried, the last with Y standing in for them in the melt. Differences between layers were then 0.32 V off (root mean square), where 0.25 was allowed and predicting no change gives 0.44. Against the blank, ten of the 11 shifts were too negative, and two of the three measured as positive weren't reproduced. The most negative shift was about twice the largest reported for it, and for the four new elements with negative measured shifts, differences were no better than predicting none. So the check supports a large change's direction, and not its size. Most measured doses are unknown, and two values are inferred from abstracts. The other elements, and the gap, thickness and energy, are unchecked.", "properties": {"threshold shift": {"bar": "missed, with differences between layers 0.32 V off, where 0.25 was allowed and predicting no change gives 0.44, and two of three measured positive shifts not reproduced", "least_change_taken_as_resolved": "0.75 V"}}}, "limits": "There is no silicon channel, gate metal or fixed charge, and the layer was put at the interface by hand. The potentials have no explicit long-range electrostatics. PET-MAD's energies favour large dipoles more than r²SCAN's do, so it probably exaggerates differences between layers. The slab's free faces can set its gap. The melt's height is fixed by an assumed volume for each oxide, which the added thickness mostly repeats.", "zero_of_the_shifts": "The blank only adds HfO₂ to HfO₂, which should shift nothing, yet its vacuum step lies 0.26 ± 0.05 V from that of the stack with no layer, for an unknown cause. So the zero of these shifts is unsure by about that much, and those from the blank were mostly more negative than the measured ones.", "cells": 122, "threshold_shift_V": {"mean": 0.011, "standard_error": 0.078}, "added_thickness_angstrom": {"mean": 2.735, "standard_error": 0.024}, "slab_gap_r2SCAN_plus_HSE06_opening_eV": {"mean": 4.738, "standard_error": 0.064}, "energy_per_cation_from_crystalline_oxide_eV": {"mean": 0.409, "standard_error": 0.03}, "single_cells_shifts_V": [0.38, -1.41, 0.22, 0.37, -0.58, 0.78, 0.67, -0.1, 0.1, -0.13, 0.35, -1.33, 0.27, 0.66, -1.57, -0.7, -0.49, 0.53, 0.77, -0.29, -1.2, 0.36, 0.13, -0.47, 0.15, -0.73, -1.51, -0.34, -0.01, 0.49, -0.6, 0.94, -0.57, -0.83, -0.12, 0.52, 0.84, -0.15, 0.22, -1.75, -0.08, 0.68, -0.01, 0.68, 0.69, -0.94, -0.03, -0.43, 0.42, 0.83, 3.19, 0.85, 0.5, -1.08, 0.22, 0.43, -0.12, 0.56, 0.23, 0.78, -0.27, 0.57, 0.68, 1.64, 0.16, -0.31, 0.61, 2.66, 0.14, 0.21, 0.31, 0.78, -0.67, -0.4, 0.36, -0.6, 0.56, -0.36, 0.71, 0.37, -0.96, -0.12, -1.74, 1.46, -0.75, -1.08, -0.73, 0.08, -0.81, 0.78, -1.1, -0.19, 0.78, -1.1, -0.48, -0.65, 0.48, -0.17, 0.77, -1.52, -0.39, 2.21, -1.07, -0.76, 0.89, -0.11, -0.05, -0.28, 1.02, 1.05, 0.24, -1.2, 0.36, 0.23, -0.12, 0.91, -1.05, -2.3, -0.6, 0.49, 0.8, -0.17], "report": "Means over 122 cells, each ± its standard error. Learned potentials melted, quenched and relaxed them, and r²SCAN relaxed their middles further.\nLeft out: 5 because the gap was under 0.2 eV; 1 because an atom of the melt reached an outer face.\nThreshold shift from the blank: +0.01 ± 0.08 V. Single cells scatter by 0.86 V, with quartiles of −0.58, +0.09 and +0.56 V.\nThat is a dipole of +0.00 ± 0.03 D for each added cation, counted positive where the hafnia's side is positive.\nFrom the stack with no layer, the shift would be +0.28 ± 0.08 V. The check against measurements didn't settle which zero is better.\nFormal ionic charges on the same atoms, with no electronic screening, would give +0.63 ± 0.44 V from the blank.\nIn 4 of the cells, HSE06 at fixed atoms moves the shift by +0.00 ± 0.02 V. That isn't included.\nNo measured shift was compared for Ge.\nGe: effective coordination number 4.1, with Ge–O bonds of 1.77 Å. Of its oxygens, 28% also bind Si and 57% Hf. Its depths have a standard deviation of 2.0 Å.\nAgainst the stack with no layer, Si–O–Si bridges change by −0.9 ± 0.2 a cell, and oxygens on just one Si by +1.8 ± 0.4. Against the blank, whose HfO₂ itself opens about two bridges, they change by +1.1 ± 0.2 and −2.2 ± 0.4.\nCells with an O–O bond: 3.\nThickness added to the stack with no layer: +2.73 ± 0.02 Å. The melt was held 2.55 Å taller, by an assumed 35.1 Å³ for each added cation with its oxygen, so this thickness mostly repeats an input.\nGap of the whole slab: 4.74 ± 0.06 eV, against 5.09 in the blank. It is r²SCAN's mean of 3.64 eV, plus the 1.10 eV that HSE06 adds in 4 of the cells.\nIn r²SCAN the highest filled state lies 95% on O, with 37% in the two unmelted outer layers. In r²SCAN the lowest empty state lies 55% on O, 22% on Ge, 21% on Hf, with 18% in the two unmelted outer layers. A state's shares are as our DFT code divides it among the atoms, and another division would give other shares.\nEnergy to take in a cation from GeO₂ (space group 136, relaxed in r²SCAN in VASP): +0.41 ± 0.03 eV. It includes what the fast quench leaves in the glass.\nr²SCAN's root mean square force on the melted atoms was 0.17 eV/Å before it relaxed them. The largest force left in a cell has a median of 0.09 eV/Å, and is at most 1.68.", "run_times": ["melt and quench of 2 cells with the learned potential PET-MAD, 64 runs (168 atoms): 2,081 to 5,471 s each on 4 vCPUs (AMD EPYC, Intel Xeon).", "r²SCAN relaxation in our DFT code, 127 runs (168 atoms): 105 to 749 s each on 16 vCPUs (AMD EPYC, Intel Xeon).", "HSE06 single point in our DFT code, 4 runs (168 atoms): 431 to 1,491 s each on 16 vCPUs (AMD EPYC, Intel Xeon)."]}